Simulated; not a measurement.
{"series": "XPS shifts: pairs of H in oxygen vacancies in amorphous Ga–Zn oxide (Ga:Zn = 1:2)", "what_changes": "the site", "about": "These values are gathered from the members' own records, and the series may have further members that aren't given here. A pair of members is compared in the methods that have both. The methods disagree on it if two put it in opposite orders, each by more than any stated margin, and it's otherwise too close to tell if one is within that margin. Signs are counted likewise. A percentage is null where the mean size is within the margin. Agreement between methods doesn't show that they're right.", "quantities": [{"quantity": "the change from the perfect film in the mean initial-state shift of the O within 4 Å of the defect at charge 0, in eV", "methods_and_checks": ["Plane-wave PAW DFT in VASP 6.6.1, with the potentials In_d, Ga_d_GW, Zn, O and H, at 450 eV, in a periodic amorphous cell of about 72 metal atoms, made self-consistent at the one k-point (¼, ¼, ¼). Each run begins with a rough one in PBEsol, which in a charged cell gives a BRMIX warning, as it starts from neutral atoms. Every run is a single point at a structure that r²SCAN relaxed in our DFT code, in a cell that a learned potential had quenched. A defect's structure is a minimum from a search about one site. It needn't be the lowest there, nor its charge the stable one. The cell has one defect for about 100 O, and a uniform background cancels any charge. Its O are matched to the perfect film's by the least movement, which also names any vacant site, and a distance from the defect is from the nearest of that site and its H. r²SCAN and LAK are meta-GGAs, and HSE06 is a screened hybrid. A shift is a core electron's binding energy, as XPS sees it, less its element's mean in the perfect cell. An initial-state shift has no hole, and is that of the depth of r²SCAN's 1s level, for the metals too. A shift with the hole comes from the cost in total energy of taking an electron from one atom's O 1s, In 3d, Ga 2p or Zn 2p shell and out of the cell, while the valence electrons relax, without spin, and the atoms and the other core electrons are held. That cost less the 1s level's depth is set against its mean over eight O, or two atoms of that metal, drawn at random from the perfect cell, and the difference is added to the initial-state shift. A defect's cell is aligned with the perfect one on the levels of the half of the atoms that lie furthest from the defect. The atoms described are any hydroxyl's O, the nearest metal to any H on metal and, where electrons are trapped, the nearby metal or pair of metals whose spheres gain most s electrons in r²SCAN. Beside an H, those must also match the metals that hold the electrons in our DFT code. If that leaves no O or no metal, the most changed one is added, which is that within 4 Å whose 1s level the defect moves most, up or down. In, Ga and Zn count as bonded to O within 2.65, 2.35 and 2.5 Å, and to H within 2.45, 2.2 and 2.25, and H to O within 1.3. An initial-state shift can have the wrong sign beside a defect: in our first 450 or so defects, r²SCAN's hole added 0.4 to 1.0 eV at a hydroxyl, and took 0.3 to 1.0 eV from a metal with trapped electrons, 0.2 ± 0.1 from a hydride's metal and 0.1 ± 0.2 from an O beside a vacancy. Beside a charged defect that was alone, with no free carriers, the shifts would be roughly 0.2 eV higher for each positive charge and lower for each negative one, which can be 100% of them, and that isn't added. The few drawn atoms leave the zero of the shifts with a hole unsure by about 0.04 eV, or 8% of a shift of 0.5 eV. In five defects' cells, a cutoff of 600 eV or four k-points moved r²SCAN's shifts by at most 0.01 eV, or 2% of their mean size. Between gases, such shifts were within about 5% of those of PySCF with all electrons, though each metal had only two or three gases. No larger cell was tried, and no second code has repeated a film. Against hydroxyls' measured O 1s shifts in eight crystalline hydroxides and oxyhydroxides, r²SCAN's were 14% (0.16 eV) off on average, mostly too small, which passes our bar of 25%. LAK's and HSE06's were 12% off. In amorphous InGaZnO₄, ZnGa₂O₄ and ZnAl₂O₄, seven separations of O 1s from a metal's line, less the same in that metal's own oxide, were 92% (0.23 eV) off in r²SCAN, which misses that bar, though the sources themselves scatter by 0.1 to 0.3 eV. The shifts of metal–metal bonds in GaSe and InSe had the right sign and were 33% too small, but are too few for a test. No shift at a vacancy or a hydride was checked."], "members": [{"member": "cell 1, site 123", "r²SCAN": -0.09}, {"member": "cell 2, site 131", "note": "Its form leaves a lasting rearrangement of the film.", "r²SCAN": -0.17}, {"member": "cell 3, site 113", "r²SCAN": -0.01}, {"member": "cell 4, site 104", "r²SCAN": -0.02}, {"member": "cell 5, site 116", "r²SCAN": 0.07}, {"member": "cell 6, site 126", "note": "Its form leaves a lasting rearrangement of the film.", "r²SCAN": 0.13}, {"member": "cell 7, site 107", "note": "Its form leaves a lasting rearrangement of the film.", "r²SCAN": 0.13}]}, {"quantity": "the change from the perfect film in the number of the cell's O with an initial-state shift of over +0.8 eV at charge 0", "methods_and_checks": ["Plane-wave PAW DFT in VASP 6.6.1, with the potentials In_d, Ga_d_GW, Zn, O and H, at 450 eV, in a periodic amorphous cell of about 72 metal atoms, made self-consistent at the one k-point (¼, ¼, ¼). Each run begins with a rough one in PBEsol, which in a charged cell gives a BRMIX warning, as it starts from neutral atoms. Every run is a single point at a structure that r²SCAN relaxed in our DFT code, in a cell that a learned potential had quenched. A defect's structure is a minimum from a search about one site. It needn't be the lowest there, nor its charge the stable one. The cell has one defect for about 100 O, and a uniform background cancels any charge. Its O are matched to the perfect film's by the least movement, which also names any vacant site, and a distance from the defect is from the nearest of that site and its H. r²SCAN and LAK are meta-GGAs, and HSE06 is a screened hybrid. A shift is a core electron's binding energy, as XPS sees it, less its element's mean in the perfect cell. An initial-state shift has no hole, and is that of the depth of r²SCAN's 1s level, for the metals too. A shift with the hole comes from the cost in total energy of taking an electron from one atom's O 1s, In 3d, Ga 2p or Zn 2p shell and out of the cell, while the valence electrons relax, without spin, and the atoms and the other core electrons are held. That cost less the 1s level's depth is set against its mean over eight O, or two atoms of that metal, drawn at random from the perfect cell, and the difference is added to the initial-state shift. A defect's cell is aligned with the perfect one on the levels of the half of the atoms that lie furthest from the defect. The atoms described are any hydroxyl's O, the nearest metal to any H on metal and, where electrons are trapped, the nearby metal or pair of metals whose spheres gain most s electrons in r²SCAN. Beside an H, those must also match the metals that hold the electrons in our DFT code. If that leaves no O or no metal, the most changed one is added, which is that within 4 Å whose 1s level the defect moves most, up or down. In, Ga and Zn count as bonded to O within 2.65, 2.35 and 2.5 Å, and to H within 2.45, 2.2 and 2.25, and H to O within 1.3. An initial-state shift can have the wrong sign beside a defect: in our first 450 or so defects, r²SCAN's hole added 0.4 to 1.0 eV at a hydroxyl, and took 0.3 to 1.0 eV from a metal with trapped electrons, 0.2 ± 0.1 from a hydride's metal and 0.1 ± 0.2 from an O beside a vacancy. Beside a charged defect that was alone, with no free carriers, the shifts would be roughly 0.2 eV higher for each positive charge and lower for each negative one, which can be 100% of them, and that isn't added. The few drawn atoms leave the zero of the shifts with a hole unsure by about 0.04 eV, or 8% of a shift of 0.5 eV. In five defects' cells, a cutoff of 600 eV or four k-points moved r²SCAN's shifts by at most 0.01 eV, or 2% of their mean size. Between gases, such shifts were within about 5% of those of PySCF with all electrons, though each metal had only two or three gases. No larger cell was tried, and no second code has repeated a film. Against hydroxyls' measured O 1s shifts in eight crystalline hydroxides and oxyhydroxides, r²SCAN's were 14% (0.16 eV) off on average, mostly too small, which passes our bar of 25%. LAK's and HSE06's were 12% off. In amorphous InGaZnO₄, ZnGa₂O₄ and ZnAl₂O₄, seven separations of O 1s from a metal's line, less the same in that metal's own oxide, were 92% (0.23 eV) off in r²SCAN, which misses that bar, though the sources themselves scatter by 0.1 to 0.3 eV. The shifts of metal–metal bonds in GaSe and InSe had the right sign and were 33% too small, but are too few for a test. No shift at a vacancy or a hydride was checked."], "members": [{"member": "cell 1, site 123", "r²SCAN": -1.0}, {"member": "cell 2, site 131", "note": "Its form leaves a lasting rearrangement of the film.", "r²SCAN": -3.0}, {"member": "cell 3, site 113", "r²SCAN": 0.0}, {"member": "cell 4, site 104", "r²SCAN": -1.0}, {"member": "cell 5, site 116", "r²SCAN": 0.0}, {"member": "cell 6, site 126", "note": "Its form leaves a lasting rearrangement of the film.", "r²SCAN": 0.0}, {"member": "cell 7, site 107", "note": "Its form leaves a lasting rearrangement of the film.", "r²SCAN": 1.0}]}, {"quantity": "the change from the perfect film in the mean initial-state shift of the O other than a hydroxyl's within 4 Å of the defect at charge +2, in eV", "methods_and_checks": ["Plane-wave PAW DFT in VASP 6.6.1, with the potentials In_d, Ga_d_GW, Zn, O and H, at 450 eV, in a periodic amorphous cell of about 72 metal atoms, made self-consistent at the one k-point (¼, ¼, ¼). Each run begins with a rough one in PBEsol, which in a charged cell gives a BRMIX warning, as it starts from neutral atoms. Every run is a single point at a structure that r²SCAN relaxed in our DFT code, in a cell that a learned potential had quenched. A defect's structure is a minimum from a search about one site. It needn't be the lowest there, nor its charge the stable one. The cell has one defect for about 100 O, and a uniform background cancels any charge. Its O are matched to the perfect film's by the least movement, which also names any vacant site, and a distance from the defect is from the nearest of that site and its H. r²SCAN and LAK are meta-GGAs, and HSE06 is a screened hybrid. A shift is a core electron's binding energy, as XPS sees it, less its element's mean in the perfect cell. An initial-state shift has no hole, and is that of the depth of r²SCAN's 1s level, for the metals too. A shift with the hole comes from the cost in total energy of taking an electron from one atom's O 1s, In 3d, Ga 2p or Zn 2p shell and out of the cell, while the valence electrons relax, without spin, and the atoms and the other core electrons are held. That cost less the 1s level's depth is set against its mean over eight O, or two atoms of that metal, drawn at random from the perfect cell, and the difference is added to the initial-state shift. A defect's cell is aligned with the perfect one on the levels of the half of the atoms that lie furthest from the defect. The atoms described are any hydroxyl's O, the nearest metal to any H on metal and, where electrons are trapped, the nearby metal or pair of metals whose spheres gain most s electrons in r²SCAN. Beside an H, those must also match the metals that hold the electrons in our DFT code. If that leaves no O or no metal, the most changed one is added, which is that within 4 Å whose 1s level the defect moves most, up or down. In, Ga and Zn count as bonded to O within 2.65, 2.35 and 2.5 Å, and to H within 2.45, 2.2 and 2.25, and H to O within 1.3. An initial-state shift can have the wrong sign beside a defect: in our first 450 or so defects, r²SCAN's hole added 0.4 to 1.0 eV at a hydroxyl, and took 0.3 to 1.0 eV from a metal with trapped electrons, 0.2 ± 0.1 from a hydride's metal and 0.1 ± 0.2 from an O beside a vacancy. Beside a charged defect that was alone, with no free carriers, the shifts would be roughly 0.2 eV higher for each positive charge and lower for each negative one, which can be 100% of them, and that isn't added. The few drawn atoms leave the zero of the shifts with a hole unsure by about 0.04 eV, or 8% of a shift of 0.5 eV. In five defects' cells, a cutoff of 600 eV or four k-points moved r²SCAN's shifts by at most 0.01 eV, or 2% of their mean size. Between gases, such shifts were within about 5% of those of PySCF with all electrons, though each metal had only two or three gases. No larger cell was tried, and no second code has repeated a film. Against hydroxyls' measured O 1s shifts in eight crystalline hydroxides and oxyhydroxides, r²SCAN's were 14% (0.16 eV) off on average, mostly too small, which passes our bar of 25%. LAK's and HSE06's were 12% off. In amorphous InGaZnO₄, ZnGa₂O₄ and ZnAl₂O₄, seven separations of O 1s from a metal's line, less the same in that metal's own oxide, were 92% (0.23 eV) off in r²SCAN, which misses that bar, though the sources themselves scatter by 0.1 to 0.3 eV. The shifts of metal–metal bonds in GaSe and InSe had the right sign and were 33% too small, but are too few for a test. No shift at a vacancy or a hydride was checked."], "members": [{"member": "cell 1, site 123", "r²SCAN": 0.11}, {"member": "cell 2, site 131", "r²SCAN": 0.28}, {"member": "cell 3, site 113", "note": "Its form leaves a lasting rearrangement of the film.", "r²SCAN": 0.09}, {"member": "cell 4, site 104", "r²SCAN": 0.07}, {"member": "cell 5, site 116", "r²SCAN": 0.16}, {"member": "cell 6, site 126", "r²SCAN": 0.16}, {"member": "cell 7, site 107", "r²SCAN": 0.28}]}, {"quantity": "the change from the perfect film in the number of the cell's O other than a hydroxyl's with an initial-state shift of over +0.8 eV at charge +2", "methods_and_checks": ["Plane-wave PAW DFT in VASP 6.6.1, with the potentials In_d, Ga_d_GW, Zn, O and H, at 450 eV, in a periodic amorphous cell of about 72 metal atoms, made self-consistent at the one k-point (¼, ¼, ¼). Each run begins with a rough one in PBEsol, which in a charged cell gives a BRMIX warning, as it starts from neutral atoms. Every run is a single point at a structure that r²SCAN relaxed in our DFT code, in a cell that a learned potential had quenched. A defect's structure is a minimum from a search about one site. It needn't be the lowest there, nor its charge the stable one. The cell has one defect for about 100 O, and a uniform background cancels any charge. Its O are matched to the perfect film's by the least movement, which also names any vacant site, and a distance from the defect is from the nearest of that site and its H. r²SCAN and LAK are meta-GGAs, and HSE06 is a screened hybrid. A shift is a core electron's binding energy, as XPS sees it, less its element's mean in the perfect cell. An initial-state shift has no hole, and is that of the depth of r²SCAN's 1s level, for the metals too. A shift with the hole comes from the cost in total energy of taking an electron from one atom's O 1s, In 3d, Ga 2p or Zn 2p shell and out of the cell, while the valence electrons relax, without spin, and the atoms and the other core electrons are held. That cost less the 1s level's depth is set against its mean over eight O, or two atoms of that metal, drawn at random from the perfect cell, and the difference is added to the initial-state shift. A defect's cell is aligned with the perfect one on the levels of the half of the atoms that lie furthest from the defect. The atoms described are any hydroxyl's O, the nearest metal to any H on metal and, where electrons are trapped, the nearby metal or pair of metals whose spheres gain most s electrons in r²SCAN. Beside an H, those must also match the metals that hold the electrons in our DFT code. If that leaves no O or no metal, the most changed one is added, which is that within 4 Å whose 1s level the defect moves most, up or down. In, Ga and Zn count as bonded to O within 2.65, 2.35 and 2.5 Å, and to H within 2.45, 2.2 and 2.25, and H to O within 1.3. An initial-state shift can have the wrong sign beside a defect: in our first 450 or so defects, r²SCAN's hole added 0.4 to 1.0 eV at a hydroxyl, and took 0.3 to 1.0 eV from a metal with trapped electrons, 0.2 ± 0.1 from a hydride's metal and 0.1 ± 0.2 from an O beside a vacancy. Beside a charged defect that was alone, with no free carriers, the shifts would be roughly 0.2 eV higher for each positive charge and lower for each negative one, which can be 100% of them, and that isn't added. The few drawn atoms leave the zero of the shifts with a hole unsure by about 0.04 eV, or 8% of a shift of 0.5 eV. In five defects' cells, a cutoff of 600 eV or four k-points moved r²SCAN's shifts by at most 0.01 eV, or 2% of their mean size. Between gases, such shifts were within about 5% of those of PySCF with all electrons, though each metal had only two or three gases. No larger cell was tried, and no second code has repeated a film. Against hydroxyls' measured O 1s shifts in eight crystalline hydroxides and oxyhydroxides, r²SCAN's were 14% (0.16 eV) off on average, mostly too small, which passes our bar of 25%. LAK's and HSE06's were 12% off. In amorphous InGaZnO₄, ZnGa₂O₄ and ZnAl₂O₄, seven separations of O 1s from a metal's line, less the same in that metal's own oxide, were 92% (0.23 eV) off in r²SCAN, which misses that bar, though the sources themselves scatter by 0.1 to 0.3 eV. The shifts of metal–metal bonds in GaSe and InSe had the right sign and were 33% too small, but are too few for a test. No shift at a vacancy or a hydride was checked."], "members": [{"member": "cell 1, site 123", "r²SCAN": 1.0}, {"member": "cell 2, site 131", "r²SCAN": 2.0}, {"member": "cell 3, site 113", "note": "Its form leaves a lasting rearrangement of the film.", "r²SCAN": -1.0}, {"member": "cell 4, site 104", "r²SCAN": -1.0}, {"member": "cell 5, site 116", "r²SCAN": 2.0}, {"member": "cell 6, site 126", "r²SCAN": 1.0}, {"member": "cell 7, site 107", "r²SCAN": 4.0}]}, {"quantity": "the Ga 2p shift of the nearest metal to an H on metal at charge 0, with the hole, in eV", "methods_and_checks": ["Plane-wave PAW DFT in VASP 6.6.1, with the potentials In_d, Ga_d_GW, Zn, O and H, at 450 eV, in a periodic amorphous cell of about 72 metal atoms, made self-consistent at the one k-point (¼, ¼, ¼). Each run begins with a rough one in PBEsol, which in a charged cell gives a BRMIX warning, as it starts from neutral atoms. Every run is a single point at a structure that r²SCAN relaxed in our DFT code, in a cell that a learned potential had quenched. A defect's structure is a minimum from a search about one site. It needn't be the lowest there, nor its charge the stable one. The cell has one defect for about 100 O, and a uniform background cancels any charge. Its O are matched to the perfect film's by the least movement, which also names any vacant site, and a distance from the defect is from the nearest of that site and its H. r²SCAN and LAK are meta-GGAs, and HSE06 is a screened hybrid. A shift is a core electron's binding energy, as XPS sees it, less its element's mean in the perfect cell. An initial-state shift has no hole, and is that of the depth of r²SCAN's 1s level, for the metals too. A shift with the hole comes from the cost in total energy of taking an electron from one atom's O 1s, In 3d, Ga 2p or Zn 2p shell and out of the cell, while the valence electrons relax, without spin, and the atoms and the other core electrons are held. That cost less the 1s level's depth is set against its mean over eight O, or two atoms of that metal, drawn at random from the perfect cell, and the difference is added to the initial-state shift. A defect's cell is aligned with the perfect one on the levels of the half of the atoms that lie furthest from the defect. The atoms described are any hydroxyl's O, the nearest metal to any H on metal and, where electrons are trapped, the nearby metal or pair of metals whose spheres gain most s electrons in r²SCAN. Beside an H, those must also match the metals that hold the electrons in our DFT code. If that leaves no O or no metal, the most changed one is added, which is that within 4 Å whose 1s level the defect moves most, up or down. In, Ga and Zn count as bonded to O within 2.65, 2.35 and 2.5 Å, and to H within 2.45, 2.2 and 2.25, and H to O within 1.3. An initial-state shift can have the wrong sign beside a defect: in our first 450 or so defects, r²SCAN's hole added 0.4 to 1.0 eV at a hydroxyl, and took 0.3 to 1.0 eV from a metal with trapped electrons, 0.2 ± 0.1 from a hydride's metal and 0.1 ± 0.2 from an O beside a vacancy. Beside a charged defect that was alone, with no free carriers, the shifts would be roughly 0.2 eV higher for each positive charge and lower for each negative one, which can be 100% of them, and that isn't added. The few drawn atoms leave the zero of the shifts with a hole unsure by about 0.04 eV, or 8% of a shift of 0.5 eV. In five defects' cells, a cutoff of 600 eV or four k-points moved r²SCAN's shifts by at most 0.01 eV, or 2% of their mean size. Between gases, such shifts were within about 5% of those of PySCF with all electrons, though each metal had only two or three gases. No larger cell was tried, and no second code has repeated a film. Against hydroxyls' measured O 1s shifts in eight crystalline hydroxides and oxyhydroxides, r²SCAN's were 14% (0.16 eV) off on average, mostly too small, which passes our bar of 25%. LAK's and HSE06's were 12% off. In amorphous InGaZnO₄, ZnGa₂O₄ and ZnAl₂O₄, seven separations of O 1s from a metal's line, less the same in that metal's own oxide, were 92% (0.23 eV) off in r²SCAN, which misses that bar, though the sources themselves scatter by 0.1 to 0.3 eV. The shifts of metal–metal bonds in GaSe and InSe had the right sign and were 33% too small, but are too few for a test. No shift at a vacancy or a hydride was checked."], "members": [{"member": "cell 1, site 123, Ga 15 (4 O and 1 H)", "r²SCAN": -0.23, "LAK": -0.22, "HSE06": -0.23}, {"member": "cell 2, site 131, Ga 23 (3 O and 1 H)", "note": "Its form leaves a lasting rearrangement of the film.", "r²SCAN": -0.17, "LAK": -0.15, "HSE06": -0.16}, {"member": "cell 3, site 113, Ga 0 (3 O and 1 H)", "r²SCAN": -0.08, "LAK": -0.07, "HSE06": -0.09}, {"member": "cell 5, site 116, Ga 1 (3 O and 1 H)", "r²SCAN": 0.05, "LAK": 0.06, "HSE06": 0.07}, {"member": "cell 5, site 116, Ga 13 (4 O and 1 H)", "r²SCAN": 0.05, "LAK": 0.1, "HSE06": 0.06}, {"member": "cell 6, site 126, Ga 13 (3 O and 1 H)", "note": "Its form leaves a lasting rearrangement of the film.", "r²SCAN": 0.05, "LAK": 0.06, "HSE06": 0.04}, {"member": "cell 7, site 107, Ga 7 (3 O and 1 H)", "note": "Its form leaves a lasting rearrangement of the film.", "r²SCAN": 0.54, "LAK": 0.56, "HSE06": 0.58}], "agreement": {"margin": 0.05, "all methods": {"on_each_member's_sign": {"agree": 4, "disagree": 0, "too_close_to_tell": 3}, "on_each_pair's_order": {"agree": 18, "disagree": 0, "too_close_to_tell": 3}}, "LAK against r²SCAN": {"on_each_member's_sign": {"agree": 4, "disagree": 0, "too_close_to_tell": 3}, "on_each_pair's_order": {"agree": 18, "disagree": 0, "too_close_to_tell": 3}, "mean_difference": 0.0186, "mean_absolute_difference_as_percent_of_the_mean_size": 11.1, "mean_absolute_difference_in_changes_between_members_as_percent_of_their_mean_size": 5.2}, "HSE06 against r²SCAN": {"on_each_member's_sign": {"agree": 4, "disagree": 0, "too_close_to_tell": 3}, "on_each_pair's_order": {"agree": 18, "disagree": 0, "too_close_to_tell": 3}, "mean_difference": 0.00857, "mean_absolute_difference_as_percent_of_the_mean_size": 8.5, "mean_absolute_difference_in_changes_between_members_as_percent_of_their_mean_size": 7.6}}}, {"quantity": "the O 1s shift of a hydroxyl's O at charge +2, with the hole, in eV", "methods_and_checks": ["Plane-wave PAW DFT in VASP 6.6.1, with the potentials In_d, Ga_d_GW, Zn, O and H, at 450 eV, in a periodic amorphous cell of about 72 metal atoms, made self-consistent at the one k-point (¼, ¼, ¼). Each run begins with a rough one in PBEsol, which in a charged cell gives a BRMIX warning, as it starts from neutral atoms. Every run is a single point at a structure that r²SCAN relaxed in our DFT code, in a cell that a learned potential had quenched. A defect's structure is a minimum from a search about one site. It needn't be the lowest there, nor its charge the stable one. The cell has one defect for about 100 O, and a uniform background cancels any charge. Its O are matched to the perfect film's by the least movement, which also names any vacant site, and a distance from the defect is from the nearest of that site and its H. r²SCAN and LAK are meta-GGAs, and HSE06 is a screened hybrid. A shift is a core electron's binding energy, as XPS sees it, less its element's mean in the perfect cell. An initial-state shift has no hole, and is that of the depth of r²SCAN's 1s level, for the metals too. A shift with the hole comes from the cost in total energy of taking an electron from one atom's O 1s, In 3d, Ga 2p or Zn 2p shell and out of the cell, while the valence electrons relax, without spin, and the atoms and the other core electrons are held. That cost less the 1s level's depth is set against its mean over eight O, or two atoms of that metal, drawn at random from the perfect cell, and the difference is added to the initial-state shift. A defect's cell is aligned with the perfect one on the levels of the half of the atoms that lie furthest from the defect. The atoms described are any hydroxyl's O, the nearest metal to any H on metal and, where electrons are trapped, the nearby metal or pair of metals whose spheres gain most s electrons in r²SCAN. Beside an H, those must also match the metals that hold the electrons in our DFT code. If that leaves no O or no metal, the most changed one is added, which is that within 4 Å whose 1s level the defect moves most, up or down. In, Ga and Zn count as bonded to O within 2.65, 2.35 and 2.5 Å, and to H within 2.45, 2.2 and 2.25, and H to O within 1.3. An initial-state shift can have the wrong sign beside a defect: in our first 450 or so defects, r²SCAN's hole added 0.4 to 1.0 eV at a hydroxyl, and took 0.3 to 1.0 eV from a metal with trapped electrons, 0.2 ± 0.1 from a hydride's metal and 0.1 ± 0.2 from an O beside a vacancy. Beside a charged defect that was alone, with no free carriers, the shifts would be roughly 0.2 eV higher for each positive charge and lower for each negative one, which can be 100% of them, and that isn't added. The few drawn atoms leave the zero of the shifts with a hole unsure by about 0.04 eV, or 8% of a shift of 0.5 eV. In five defects' cells, a cutoff of 600 eV or four k-points moved r²SCAN's shifts by at most 0.01 eV, or 2% of their mean size. Between gases, such shifts were within about 5% of those of PySCF with all electrons, though each metal had only two or three gases. No larger cell was tried, and no second code has repeated a film. Against hydroxyls' measured O 1s shifts in eight crystalline hydroxides and oxyhydroxides, r²SCAN's were 14% (0.16 eV) off on average, mostly too small, which passes our bar of 25%. LAK's and HSE06's were 12% off. In amorphous InGaZnO₄, ZnGa₂O₄ and ZnAl₂O₄, seven separations of O 1s from a metal's line, less the same in that metal's own oxide, were 92% (0.23 eV) off in r²SCAN, which misses that bar, though the sources themselves scatter by 0.1 to 0.3 eV. The shifts of metal–metal bonds in GaSe and InSe had the right sign and were 33% too small, but are too few for a test. No shift at a vacancy or a hydride was checked."], "members": [{"member": "cell 1, site 123, O 86 (Zn2)", "r²SCAN": 0.8, "LAK": 0.94, "HSE06": 0.81}, {"member": "cell 2, site 131, O 122 (GaZn2)", "r²SCAN": 2.14, "LAK": 2.27, "HSE06": 2.21}, {"member": "cell 3, site 113, O 145 (GaZn2)", "note": "Its form leaves a lasting rearrangement of the film.", "r²SCAN": 1.37, "LAK": 1.46, "HSE06": 1.38}, {"member": "cell 4, site 104, O 121 (GaZn2)", "r²SCAN": 1.23, "LAK": 1.35, "HSE06": 1.26}, {"member": "cell 5, site 116, O 116 (GaZn)", "r²SCAN": 1.14, "LAK": 1.27, "HSE06": 1.17}, {"member": "cell 6, site 126, O 120 (GaZn2)", "r²SCAN": 2.15, "LAK": 2.28, "HSE06": 2.2}, {"member": "cell 7, site 107, O 132 (Zn3)", "r²SCAN": 2.1, "LAK": 2.24, "HSE06": 2.15}], "agreement": {"margin": 0.05, "all methods": {"on_each_member's_sign": {"agree": 7, "disagree": 0}, "on_each_pair's_order": {"agree": 18, "disagree": 0, "too_close_to_tell": 3}}, "LAK against r²SCAN": {"on_each_member's_sign": {"agree": 7, "disagree": 0}, "on_each_pair's_order": {"agree": 18, "disagree": 0, "too_close_to_tell": 3}, "mean_difference": 0.126, "mean_absolute_difference_as_percent_of_the_mean_size": 8.1, "mean_absolute_difference_in_changes_between_members_as_percent_of_their_mean_size": 2.7}, "HSE06 against r²SCAN": {"on_each_member's_sign": {"agree": 7, "disagree": 0}, "on_each_pair's_order": {"agree": 18, "disagree": 0, "too_close_to_tell": 3}, "mean_difference": 0.0357, "mean_absolute_difference_as_percent_of_the_mean_size": 2.3, "mean_absolute_difference_in_changes_between_members_as_percent_of_their_mean_size": 4.0}}}, {"quantity": "the O 1s shift of the most changed O within 4 Å at charge 0, with the hole, in eV", "methods_and_checks": ["Plane-wave PAW DFT in VASP 6.6.1, with the potentials In_d, Ga_d_GW, Zn, O and H, at 450 eV, in a periodic amorphous cell of about 72 metal atoms, made self-consistent at the one k-point (¼, ¼, ¼). Each run begins with a rough one in PBEsol, which in a charged cell gives a BRMIX warning, as it starts from neutral atoms. Every run is a single point at a structure that r²SCAN relaxed in our DFT code, in a cell that a learned potential had quenched. A defect's structure is a minimum from a search about one site. It needn't be the lowest there, nor its charge the stable one. The cell has one defect for about 100 O, and a uniform background cancels any charge. Its O are matched to the perfect film's by the least movement, which also names any vacant site, and a distance from the defect is from the nearest of that site and its H. r²SCAN and LAK are meta-GGAs, and HSE06 is a screened hybrid. A shift is a core electron's binding energy, as XPS sees it, less its element's mean in the perfect cell. An initial-state shift has no hole, and is that of the depth of r²SCAN's 1s level, for the metals too. A shift with the hole comes from the cost in total energy of taking an electron from one atom's O 1s, In 3d, Ga 2p or Zn 2p shell and out of the cell, while the valence electrons relax, without spin, and the atoms and the other core electrons are held. That cost less the 1s level's depth is set against its mean over eight O, or two atoms of that metal, drawn at random from the perfect cell, and the difference is added to the initial-state shift. A defect's cell is aligned with the perfect one on the levels of the half of the atoms that lie furthest from the defect. The atoms described are any hydroxyl's O, the nearest metal to any H on metal and, where electrons are trapped, the nearby metal or pair of metals whose spheres gain most s electrons in r²SCAN. Beside an H, those must also match the metals that hold the electrons in our DFT code. If that leaves no O or no metal, the most changed one is added, which is that within 4 Å whose 1s level the defect moves most, up or down. In, Ga and Zn count as bonded to O within 2.65, 2.35 and 2.5 Å, and to H within 2.45, 2.2 and 2.25, and H to O within 1.3. An initial-state shift can have the wrong sign beside a defect: in our first 450 or so defects, r²SCAN's hole added 0.4 to 1.0 eV at a hydroxyl, and took 0.3 to 1.0 eV from a metal with trapped electrons, 0.2 ± 0.1 from a hydride's metal and 0.1 ± 0.2 from an O beside a vacancy. Beside a charged defect that was alone, with no free carriers, the shifts would be roughly 0.2 eV higher for each positive charge and lower for each negative one, which can be 100% of them, and that isn't added. The few drawn atoms leave the zero of the shifts with a hole unsure by about 0.04 eV, or 8% of a shift of 0.5 eV. In five defects' cells, a cutoff of 600 eV or four k-points moved r²SCAN's shifts by at most 0.01 eV, or 2% of their mean size. Between gases, such shifts were within about 5% of those of PySCF with all electrons, though each metal had only two or three gases. No larger cell was tried, and no second code has repeated a film. Against hydroxyls' measured O 1s shifts in eight crystalline hydroxides and oxyhydroxides, r²SCAN's were 14% (0.16 eV) off on average, mostly too small, which passes our bar of 25%. LAK's and HSE06's were 12% off. In amorphous InGaZnO₄, ZnGa₂O₄ and ZnAl₂O₄, seven separations of O 1s from a metal's line, less the same in that metal's own oxide, were 92% (0.23 eV) off in r²SCAN, which misses that bar, though the sources themselves scatter by 0.1 to 0.3 eV. The shifts of metal–metal bonds in GaSe and InSe had the right sign and were 33% too small, but are too few for a test. No shift at a vacancy or a hydride was checked."], "members": [{"member": "cell 1, site 123, O 86 (Zn3)", "r²SCAN": -1.16, "LAK": -1.17, "HSE06": -1.24}, {"member": "cell 2, site 131, O 115 (Ga2Zn2)", "note": "Its form leaves a lasting rearrangement of the film.", "r²SCAN": 0.08, "LAK": 0.09, "HSE06": 0.09}, {"member": "cell 3, site 113, O 134 (GaZn2)", "r²SCAN": -0.25, "LAK": -0.24, "HSE06": -0.26}, {"member": "cell 4, site 104, O 122 (Ga2Zn)", "r²SCAN": -0.5, "LAK": -0.49, "HSE06": -0.47}, {"member": "cell 5, site 116, O 124 (Ga2Zn2)", "r²SCAN": 0.14, "LAK": 0.14, "HSE06": 0.16}, {"member": "cell 6, site 126, O 101 (GaZn3)", "note": "Its form leaves a lasting rearrangement of the film.", "r²SCAN": 0.25, "LAK": 0.23, "HSE06": 0.25}, {"member": "cell 7, site 107, O 132 (Zn4)", "note": "Its form leaves a lasting rearrangement of the film.", "r²SCAN": 0.0, "LAK": -0.01, "HSE06": -0.03}], "agreement": {"margin": 0.05, "all methods": {"on_each_member's_sign": {"agree": 6, "disagree": 0, "too_close_to_tell": 1}, "on_each_pair's_order": {"agree": 20, "disagree": 0, "too_close_to_tell": 1}}, "LAK against r²SCAN": {"on_each_member's_sign": {"agree": 6, "disagree": 0, "too_close_to_tell": 1}, "on_each_pair's_order": {"agree": 20, "disagree": 0, "too_close_to_tell": 1}, "mean_difference": -0.00143, "mean_absolute_difference_as_percent_of_the_mean_size": 2.9, "mean_absolute_difference_in_changes_between_members_as_percent_of_their_mean_size": 2.6}, "HSE06 against r²SCAN": {"on_each_member's_sign": {"agree": 6, "disagree": 0, "too_close_to_tell": 1}, "on_each_pair's_order": {"agree": 21, "disagree": 0}, "mean_difference": -0.00857, "mean_absolute_difference_as_percent_of_the_mean_size": 7.6, "mean_absolute_difference_in_changes_between_members_as_percent_of_their_mean_size": 7.7}}}, {"quantity": "the Zn 2p shift of the nearest metal to an H on metal at charge +2, with the hole, in eV", "methods_and_checks": ["Plane-wave PAW DFT in VASP 6.6.1, with the potentials In_d, Ga_d_GW, Zn, O and H, at 450 eV, in a periodic amorphous cell of about 72 metal atoms, made self-consistent at the one k-point (¼, ¼, ¼). Each run begins with a rough one in PBEsol, which in a charged cell gives a BRMIX warning, as it starts from neutral atoms. Every run is a single point at a structure that r²SCAN relaxed in our DFT code, in a cell that a learned potential had quenched. A defect's structure is a minimum from a search about one site. It needn't be the lowest there, nor its charge the stable one. The cell has one defect for about 100 O, and a uniform background cancels any charge. Its O are matched to the perfect film's by the least movement, which also names any vacant site, and a distance from the defect is from the nearest of that site and its H. r²SCAN and LAK are meta-GGAs, and HSE06 is a screened hybrid. A shift is a core electron's binding energy, as XPS sees it, less its element's mean in the perfect cell. An initial-state shift has no hole, and is that of the depth of r²SCAN's 1s level, for the metals too. A shift with the hole comes from the cost in total energy of taking an electron from one atom's O 1s, In 3d, Ga 2p or Zn 2p shell and out of the cell, while the valence electrons relax, without spin, and the atoms and the other core electrons are held. That cost less the 1s level's depth is set against its mean over eight O, or two atoms of that metal, drawn at random from the perfect cell, and the difference is added to the initial-state shift. A defect's cell is aligned with the perfect one on the levels of the half of the atoms that lie furthest from the defect. The atoms described are any hydroxyl's O, the nearest metal to any H on metal and, where electrons are trapped, the nearby metal or pair of metals whose spheres gain most s electrons in r²SCAN. Beside an H, those must also match the metals that hold the electrons in our DFT code. If that leaves no O or no metal, the most changed one is added, which is that within 4 Å whose 1s level the defect moves most, up or down. In, Ga and Zn count as bonded to O within 2.65, 2.35 and 2.5 Å, and to H within 2.45, 2.2 and 2.25, and H to O within 1.3. An initial-state shift can have the wrong sign beside a defect: in our first 450 or so defects, r²SCAN's hole added 0.4 to 1.0 eV at a hydroxyl, and took 0.3 to 1.0 eV from a metal with trapped electrons, 0.2 ± 0.1 from a hydride's metal and 0.1 ± 0.2 from an O beside a vacancy. Beside a charged defect that was alone, with no free carriers, the shifts would be roughly 0.2 eV higher for each positive charge and lower for each negative one, which can be 100% of them, and that isn't added. The few drawn atoms leave the zero of the shifts with a hole unsure by about 0.04 eV, or 8% of a shift of 0.5 eV. In five defects' cells, a cutoff of 600 eV or four k-points moved r²SCAN's shifts by at most 0.01 eV, or 2% of their mean size. Between gases, such shifts were within about 5% of those of PySCF with all electrons, though each metal had only two or three gases. No larger cell was tried, and no second code has repeated a film. Against hydroxyls' measured O 1s shifts in eight crystalline hydroxides and oxyhydroxides, r²SCAN's were 14% (0.16 eV) off on average, mostly too small, which passes our bar of 25%. LAK's and HSE06's were 12% off. In amorphous InGaZnO₄, ZnGa₂O₄ and ZnAl₂O₄, seven separations of O 1s from a metal's line, less the same in that metal's own oxide, were 92% (0.23 eV) off in r²SCAN, which misses that bar, though the sources themselves scatter by 0.1 to 0.3 eV. The shifts of metal–metal bonds in GaSe and InSe had the right sign and were 33% too small, but are too few for a test. No shift at a vacancy or a hydride was checked."], "members": [{"member": "cell 1, site 123, Zn 33 (3 O and 1 H)", "r²SCAN": 0.52, "LAK": 0.51, "HSE06": 0.51}, {"member": "cell 3, site 113, Zn 54 (3 O and 1 H)", "note": "Its form leaves a lasting rearrangement of the film.", "r²SCAN": 0.9, "LAK": 0.92, "HSE06": 0.93}, {"member": "cell 4, site 104, Zn 41 (3 O and 1 H)", "r²SCAN": 0.45, "LAK": 0.41, "HSE06": 0.47}], "agreement": {"margin": 0.05, "all methods": {"on_each_member's_sign": {"agree": 3, "disagree": 0}, "on_each_pair's_order": {"agree": 2, "disagree": 0, "too_close_to_tell": 1}}, "LAK against r²SCAN": {"on_each_member's_sign": {"agree": 3, "disagree": 0}, "on_each_pair's_order": {"agree": 3, "disagree": 0}, "mean_difference": -0.01, "mean_absolute_difference_as_percent_of_the_mean_size": 3.7, "mean_absolute_difference_in_changes_between_members_as_percent_of_their_mean_size": 13.3}, "HSE06 against r²SCAN": {"on_each_member's_sign": {"agree": 3, "disagree": 0}, "on_each_pair's_order": {"agree": 2, "disagree": 0, "too_close_to_tell": 1}, "mean_difference": 0.0133, "mean_absolute_difference_as_percent_of_the_mean_size": 3.2, "mean_absolute_difference_in_changes_between_members_as_percent_of_their_mean_size": 8.9}}}, {"quantity": "the Zn 2p shift of the nearest metal to an H on metal at charge 0, with the hole, in eV", "methods_and_checks": ["Plane-wave PAW DFT in VASP 6.6.1, with the potentials In_d, Ga_d_GW, Zn, O and H, at 450 eV, in a periodic amorphous cell of about 72 metal atoms, made self-consistent at the one k-point (¼, ¼, ¼). Each run begins with a rough one in PBEsol, which in a charged cell gives a BRMIX warning, as it starts from neutral atoms. Every run is a single point at a structure that r²SCAN relaxed in our DFT code, in a cell that a learned potential had quenched. A defect's structure is a minimum from a search about one site. It needn't be the lowest there, nor its charge the stable one. The cell has one defect for about 100 O, and a uniform background cancels any charge. Its O are matched to the perfect film's by the least movement, which also names any vacant site, and a distance from the defect is from the nearest of that site and its H. r²SCAN and LAK are meta-GGAs, and HSE06 is a screened hybrid. A shift is a core electron's binding energy, as XPS sees it, less its element's mean in the perfect cell. An initial-state shift has no hole, and is that of the depth of r²SCAN's 1s level, for the metals too. A shift with the hole comes from the cost in total energy of taking an electron from one atom's O 1s, In 3d, Ga 2p or Zn 2p shell and out of the cell, while the valence electrons relax, without spin, and the atoms and the other core electrons are held. That cost less the 1s level's depth is set against its mean over eight O, or two atoms of that metal, drawn at random from the perfect cell, and the difference is added to the initial-state shift. A defect's cell is aligned with the perfect one on the levels of the half of the atoms that lie furthest from the defect. The atoms described are any hydroxyl's O, the nearest metal to any H on metal and, where electrons are trapped, the nearby metal or pair of metals whose spheres gain most s electrons in r²SCAN. Beside an H, those must also match the metals that hold the electrons in our DFT code. If that leaves no O or no metal, the most changed one is added, which is that within 4 Å whose 1s level the defect moves most, up or down. In, Ga and Zn count as bonded to O within 2.65, 2.35 and 2.5 Å, and to H within 2.45, 2.2 and 2.25, and H to O within 1.3. An initial-state shift can have the wrong sign beside a defect: in our first 450 or so defects, r²SCAN's hole added 0.4 to 1.0 eV at a hydroxyl, and took 0.3 to 1.0 eV from a metal with trapped electrons, 0.2 ± 0.1 from a hydride's metal and 0.1 ± 0.2 from an O beside a vacancy. Beside a charged defect that was alone, with no free carriers, the shifts would be roughly 0.2 eV higher for each positive charge and lower for each negative one, which can be 100% of them, and that isn't added. The few drawn atoms leave the zero of the shifts with a hole unsure by about 0.04 eV, or 8% of a shift of 0.5 eV. In five defects' cells, a cutoff of 600 eV or four k-points moved r²SCAN's shifts by at most 0.01 eV, or 2% of their mean size. Between gases, such shifts were within about 5% of those of PySCF with all electrons, though each metal had only two or three gases. No larger cell was tried, and no second code has repeated a film. Against hydroxyls' measured O 1s shifts in eight crystalline hydroxides and oxyhydroxides, r²SCAN's were 14% (0.16 eV) off on average, mostly too small, which passes our bar of 25%. LAK's and HSE06's were 12% off. In amorphous InGaZnO₄, ZnGa₂O₄ and ZnAl₂O₄, seven separations of O 1s from a metal's line, less the same in that metal's own oxide, were 92% (0.23 eV) off in r²SCAN, which misses that bar, though the sources themselves scatter by 0.1 to 0.3 eV. The shifts of metal–metal bonds in GaSe and InSe had the right sign and were 33% too small, but are too few for a test. No shift at a vacancy or a hydride was checked."], "members": [{"member": "cell 1, site 123, Zn 59 (3 O and 1 H)", "r²SCAN": -0.38, "LAK": -0.44, "HSE06": -0.45}, {"member": "cell 2, site 131, Zn 59 (3 O and 1 H)", "note": "Its form leaves a lasting rearrangement of the film.", "r²SCAN": -0.3, "LAK": -0.38, "HSE06": -0.34}, {"member": "cell 3, site 113, Zn 36 (3 O and 1 H)", "r²SCAN": 0.44, "LAK": 0.42, "HSE06": 0.44}, {"member": "cell 4, site 104, Zn 41 (3 O and 1 H)", "r²SCAN": 0.38, "LAK": 0.37, "HSE06": 0.38}, {"member": "cell 4, site 104, Zn 62 (3 O and 1 H)", "r²SCAN": 0.17, "LAK": 0.11, "HSE06": 0.15}, {"member": "cell 6, site 126, Zn 68 (3 O and 1 H)", "note": "Its form leaves a lasting rearrangement of the film.", "r²SCAN": 0.33, "LAK": 0.3, "HSE06": 0.31}, {"member": "cell 7, site 107, Zn 57 (3 O and 1 H)", "note": "Its form leaves a lasting rearrangement of the film.", "r²SCAN": 0.65, "LAK": 0.67, "HSE06": 0.59}], "agreement": {"margin": 0.05, "all methods": {"on_each_member's_sign": {"agree": 7, "disagree": 0}, "on_each_pair's_order": {"agree": 19, "disagree": 0, "too_close_to_tell": 2}}, "LAK against r²SCAN": {"on_each_member's_sign": {"agree": 7, "disagree": 0}, "on_each_pair's_order": {"agree": 19, "disagree": 0, "too_close_to_tell": 2}, "mean_difference": -0.0343, "mean_absolute_difference_as_percent_of_the_mean_size": 10.6, "mean_absolute_difference_in_changes_between_members_as_percent_of_their_mean_size": 9.2}, "HSE06 against r²SCAN": {"on_each_member's_sign": {"agree": 7, "disagree": 0}, "on_each_pair's_order": {"agree": 20, "disagree": 0, "too_close_to_tell": 1}, "mean_difference": -0.03, "mean_absolute_difference_as_percent_of_the_mean_size": 7.9, "mean_absolute_difference_in_changes_between_members_as_percent_of_their_mean_size": 7.3}}}, {"quantity": "the Ga 2p shift of the nearest metal to an H on metal at charge +2, with the hole, in eV", "methods_and_checks": ["Plane-wave PAW DFT in VASP 6.6.1, with the potentials In_d, Ga_d_GW, Zn, O and H, at 450 eV, in a periodic amorphous cell of about 72 metal atoms, made self-consistent at the one k-point (¼, ¼, ¼). Each run begins with a rough one in PBEsol, which in a charged cell gives a BRMIX warning, as it starts from neutral atoms. Every run is a single point at a structure that r²SCAN relaxed in our DFT code, in a cell that a learned potential had quenched. A defect's structure is a minimum from a search about one site. It needn't be the lowest there, nor its charge the stable one. The cell has one defect for about 100 O, and a uniform background cancels any charge. Its O are matched to the perfect film's by the least movement, which also names any vacant site, and a distance from the defect is from the nearest of that site and its H. r²SCAN and LAK are meta-GGAs, and HSE06 is a screened hybrid. A shift is a core electron's binding energy, as XPS sees it, less its element's mean in the perfect cell. An initial-state shift has no hole, and is that of the depth of r²SCAN's 1s level, for the metals too. A shift with the hole comes from the cost in total energy of taking an electron from one atom's O 1s, In 3d, Ga 2p or Zn 2p shell and out of the cell, while the valence electrons relax, without spin, and the atoms and the other core electrons are held. That cost less the 1s level's depth is set against its mean over eight O, or two atoms of that metal, drawn at random from the perfect cell, and the difference is added to the initial-state shift. A defect's cell is aligned with the perfect one on the levels of the half of the atoms that lie furthest from the defect. The atoms described are any hydroxyl's O, the nearest metal to any H on metal and, where electrons are trapped, the nearby metal or pair of metals whose spheres gain most s electrons in r²SCAN. Beside an H, those must also match the metals that hold the electrons in our DFT code. If that leaves no O or no metal, the most changed one is added, which is that within 4 Å whose 1s level the defect moves most, up or down. In, Ga and Zn count as bonded to O within 2.65, 2.35 and 2.5 Å, and to H within 2.45, 2.2 and 2.25, and H to O within 1.3. An initial-state shift can have the wrong sign beside a defect: in our first 450 or so defects, r²SCAN's hole added 0.4 to 1.0 eV at a hydroxyl, and took 0.3 to 1.0 eV from a metal with trapped electrons, 0.2 ± 0.1 from a hydride's metal and 0.1 ± 0.2 from an O beside a vacancy. Beside a charged defect that was alone, with no free carriers, the shifts would be roughly 0.2 eV higher for each positive charge and lower for each negative one, which can be 100% of them, and that isn't added. The few drawn atoms leave the zero of the shifts with a hole unsure by about 0.04 eV, or 8% of a shift of 0.5 eV. In five defects' cells, a cutoff of 600 eV or four k-points moved r²SCAN's shifts by at most 0.01 eV, or 2% of their mean size. Between gases, such shifts were within about 5% of those of PySCF with all electrons, though each metal had only two or three gases. No larger cell was tried, and no second code has repeated a film. Against hydroxyls' measured O 1s shifts in eight crystalline hydroxides and oxyhydroxides, r²SCAN's were 14% (0.16 eV) off on average, mostly too small, which passes our bar of 25%. LAK's and HSE06's were 12% off. In amorphous InGaZnO₄, ZnGa₂O₄ and ZnAl₂O₄, seven separations of O 1s from a metal's line, less the same in that metal's own oxide, were 92% (0.23 eV) off in r²SCAN, which misses that bar, though the sources themselves scatter by 0.1 to 0.3 eV. The shifts of metal–metal bonds in GaSe and InSe had the right sign and were 33% too small, but are too few for a test. No shift at a vacancy or a hydride was checked."], "members": [{"member": "cell 2, site 131, Ga 23 (3 O and 1 H)", "r²SCAN": 0.94, "LAK": 0.97, "HSE06": 1.04}, {"member": "cell 5, site 116, Ga 13 (4 O and 1 H)", "r²SCAN": 0.08, "LAK": 0.14, "HSE06": 0.09}, {"member": "cell 6, site 126, Ga 13 (3 O and 1 H)", "r²SCAN": -0.02, "LAK": -0.01, "HSE06": -0.04}, {"member": "cell 7, site 107, Ga 7 (3 O and 1 H)", "r²SCAN": 0.63, "LAK": 0.64, "HSE06": 0.67}], "agreement": {"margin": 0.05, "all methods": {"on_each_member's_sign": {"agree": 3, "disagree": 0, "too_close_to_tell": 1}, "on_each_pair's_order": {"agree": 6, "disagree": 0}}, "LAK against r²SCAN": {"on_each_member's_sign": {"agree": 3, "disagree": 0, "too_close_to_tell": 1}, "on_each_pair's_order": {"agree": 6, "disagree": 0}, "mean_difference": 0.0275, "mean_absolute_difference_as_percent_of_the_mean_size": 6.6, "mean_absolute_difference_in_changes_between_members_as_percent_of_their_mean_size": 5.0}, "HSE06 against r²SCAN": {"on_each_member's_sign": {"agree": 3, "disagree": 0, "too_close_to_tell": 1}, "on_each_pair's_order": {"agree": 6, "disagree": 0}, "mean_difference": 0.0325, "mean_absolute_difference_as_percent_of_the_mean_size": 10.2, "mean_absolute_difference_in_changes_between_members_as_percent_of_their_mean_size": 11.4}}}]}